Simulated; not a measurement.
{"material": "amorphous Al₀.₉Si₀.₁O₁.₅₅ on monolayer MoS₂", "family": "amorphous insulators on monolayer channels", "design": {"channel": "MoS2", "host": "Al", "guest": "Si", "share": 0.1, "nitrogen": 0}, "what": "one cell of amorphous Al₀.₉Si₀.₁O₁.₅₅", "formula": "Al44O76Si5", "method": "Quenched from the melt with the learned potential PET-MAD, which also gave the vibrations, and relaxed with its cell in r²SCAN (our DFT code). The gap with vibrations is from one snapshot, so its difference from the gap at rest is noisy. A gap is at Γ. It passes over one filled level for every 20 anions, and up to as many empty ones that are spread over fewer than ten atoms. Our DFT code is version 0.2.0, and VASP is version 6.6.1, in our patched build r10. PET-MAD gives forces in two ways, as the gradient of its energy and by a quicker direct prediction, which needn't agree with it. This cell was quenched with the gradient, and the glasses in the method's own check against measurements with the direct forces. The optical permittivity is from r²SCAN in VASP.", "check_against_measurements": {"summary": "This method failed its check, against 20 barriers for holes by photoemission on MoS₂ and WS₂ of one or more layers. A change of insulator was 1.31 eV off (root mean square), where 0.5 was allowed and predicting no change gives 1.28. The values were 1.0 eV off, and the worst, one each of TiO₂ and ZnO, 2.5 eV. Three changes of channel on silica were 0.95 eV off, against 0.57. Six conduction edges by internal photoemission were from 0.4 eV too low to 1.4 eV too high. These figures are from before hydrogen was tethered to the anions in the melt. The channel's gap, which the barrier for electrons subtracts, is unchecked, as are the density, the permittivity and the bonds.", "properties": {}}, "caveats": ["By our own rule, a cell is partly crystallised if its cations' strongest Bragg peak is over half a perfect crystal's. Glassy ones have 0.15 to 0.4 of it, and some lie between.", "The hybrid's gaps of these glasses can miss those of real films by about 2 eV either way. Silica's is 9.9 eV against a measured 8.9 (Afanas'ev and Stesmans, 2000)."], "quench_ps": 13.8, "partly_crystallised": false, "density_g_cm3": 2.668, "optical_permittivity_zz": 2.455, "gap_ev": {"r2scan": 4.588, "hse06": 5.644, "dielectric_dependent_pbe0": 7.986, "dielectric_dependent_pbe0_with_vibrations": 7.636}, "cations": {"Al": {"anions_around": 4.432, "median_bond_angstrom": 1.804}, "Si": {"anions_around": 4.0, "median_bond_angstrom": 1.631}}, "largest_force_left_ev_angstrom": 0.034, "structure_from_learned_potential": {"lattice_angstrom": [[11.651, 0.0, 0.0], [0.0, 11.651, 0.0], [0.0, 0.0, 11.651]], "sites_fractional": [["Al", 0.1617, 0.4565, 0.9422], ["O", 0.6353, 0.7521, 0.6749], ["O", 0.5681, 0.0358, 0.9899], ["O", 0.8139, 0.1001, 0.9703], ["Al", 0.102, 0.0216, 0.8062], ["Al", 0.0259, 0.2986, 0.8488], ["O", 0.7762, 0.8675, 0.513], ["Al", 0.609, 0.8928, 0.9716], ["Al", 0.3144, 0.5999, 0.7101], ["Al", 0.8535, 0.1269, 0.3887], ["Al", 0.3159, 0.4545, 0.4802], ["O", 0.6144, 0.5223, 0.6259], ["O", 0.6588, 0.2951, 0.5736], ["O", 0.9837, 0.6408, 0.3914], ["O", 0.1192, 0.2909, 0.5379], ["Al", 0.7143, 0.8967, 0.2221], ["Al", 0.446, 0.0719, 0.0812], ["O", 0.0096, 0.5078, 0.5656], ["Al", 0.8639, 0.9606, 0.9269], ["Al", 0.1038, 0.4177, 0.648], ["O", 0.0044, 0.7062, 0.1487], ["Al", 0.1689, 0.2513, 0.3942], ["O", 0.051, 0.1442, 0.1036], ["O", 0.2093, 0.7858, 0.0349], ["O", 0.1398, 0.9345, 0.1736], ["O", 0.6293, 0.9218, 0.3418], ["O", 0.2436, 0.4884, 0.6194], ["Si", 0.6742, 0.947, 0.4691], ["O", 0.4417, 0.5633, 0.7977], ["O", 0.1534, 0.8898, 0.7478], ["O", 0.1193, 0.4133, 0.8032], ["O", 0.2742, 0.5491, 0.9608], ["O", 0.8217, 0.4516, 0.3884], ["Al", 0.0395, 0.2967, 0.1397], ["O", 0.1235, 0.3255, 0.009], ["O", 0.8278, 0.813, 0.2583], ["O", 0.7609, 0.2297, 0.3353], ["O", 0.033, 0.775, 0.914], ["O", 0.8907, 0.2775, 0.1448], ["Al", 0.0021, 0.8205, 0.7701], ["Al", 0.2524, 0.9325, 0.0665], ["O", 0.5413, 0.8012, 0.8772], ["O", 0.6084, 0.3559, 0.7894], ["Al", 0.8884, 0.5463, 0.4725], ["Al", 0.5817, 0.4994, 0.7693], ["Al", 0.3768, 0.5281, 0.0716], ["Si", 0.6311, 0.2471, 0.7048], ["Al", 0.8117, 0.3797, 0.0664], ["Al", 0.501, 0.8199, 0.626], ["Al", 0.2725, 0.8411, 0.6664], ["O", 0.6473, 0.6078, 0.8615], ["O", 0.6023, 0.5653, 0.4196], ["O", 0.1015, 0.1676, 0.8602], ["O", 0.175, 0.7035, 0.53], ["O", 0.8002, 0.644, 0.5441], ["O", 0.4397, 0.3829, 0.5512], ["Al", 0.6473, 0.6505, 0.5518], ["O", 0.8626, 0.5229, 0.0676], ["O", 0.9389, 0.1671, 0.5008], ["Al", 0.9076, 0.082, 0.1297], ["Al", 0.6729, 0.1234, 0.0648], ["O", 0.7304, 0.0762, 0.4673], ["O", 0.9847, 0.2927, 0.698], ["O", 0.1637, 0.9908, 0.9509], ["O", 0.2047, 0.6698, 0.7834], ["Al", 0.9553, 0.7555, 0.2931], ["Al", 0.5809, 0.4271, 0.5082], ["O", 0.5724, 0.9496, 0.5657], ["Al", 0.0554, 0.8385, 0.0558], ["Al", 0.8439, 0.7764, 0.605], ["O", 0.299, 0.498, 0.1909], ["O", 0.7451, 0.1843, 0.7544], ["O", 0.3815, 0.5781, 0.4342], ["O", 0.5391, 0.1855, 0.1337], ["Si", 0.022, 0.2038, 0.5992], ["O", 0.3058, 0.308, 0.4079], ["Al", 0.0812, 0.9961, 0.2984], ["O", 0.3988, 0.9337, 0.6737], ["Al", 0.4045, 0.2443, 0.5003], ["Al", 0.1778, 0.4543, 0.2538], ["O", 0.9893, 0.8164, 0.6107], ["Si", 0.489, 0.6498, 0.3942], ["Si", 0.9868, 0.5733, 0.0939], ["O", 0.158, 0.0962, 0.397], ["O", 0.9442, 0.0639, 0.2835], ["Al", 0.468, 0.0582, 0.6084], ["O", 0.3019, 0.1068, 0.0607], ["Al", 0.7853, 0.227, 0.8869], ["Al", 0.7264, 0.3754, 0.3091], ["O", 0.4015, 0.9176, 0.1112], ["Al", 0.0968, 0.8249, 0.5058], ["O", 0.5258, 0.1588, 0.7024], ["Al", 0.1615, 0.1392, 0.0011], ["O", 0.6916, 0.2709, 0.0024], ["O", 0.376, 0.7279, 0.6543], ["O", 0.0968, 0.0931, 0.646], ["O", 0.5928, 0.3455, 0.3786], ["Al", 0.1057, 0.5894, 0.4759], ["O", 0.0653, 0.5702, 0.9773], ["O", 0.8504, 0.7551, 0.7555], ["Al", 0.6445, 0.2086, 0.441], ["O", 0.4522, 0.6646, 0.0459], ["O", 0.6894, 0.4007, 0.1653], ["O", 0.5322, 0.7428, 0.4925], ["O", 0.0483, 0.4782, 0.1771], ["Al", 0.168, 0.685, 0.9268], ["O", 0.1794, 0.4862, 0.3997], ["O", 0.2159, 0.9133, 0.5355], ["O", 0.4735, 0.7123, 0.2742], ["Al", 0.4772, 0.7811, 0.1457], ["O", 0.7433, 0.8724, 0.907], ["O", 0.7522, 0.0391, 0.1637], ["Al", 0.5726, 0.3328, 0.093], ["O", 0.9383, 0.9403, 0.058], ["O", 0.6162, 0.8394, 0.1146], ["O", 0.1291, 0.3045, 0.2623], ["O", 0.4744, 0.4222, 0.0375], ["Al", 0.5046, 0.6587, 0.9033], ["O", 0.0444, 0.8629, 0.3682], ["Al", 0.7058, 0.7475, 0.8116], ["Al", 0.206, 0.0591, 0.5415], ["O", 0.3283, 0.1344, 0.5758], ["O", 0.8921, 0.3274, 0.917], ["O", 0.9572, 0.9676, 0.8105], ["O", 0.5097, 0.1441, 0.4687]]}, "structure_after_r2scan": {"lattice_angstrom": [[11.696, -0.077, -0.115], [-0.077, 11.635, -0.059], [-0.115, -0.059, 11.636]], "sites_fractional": [["Al", 0.162, 0.4584, 0.9425], ["O", 0.6367, 0.7561, 0.6785], ["O", 0.5673, 0.0329, 0.9873], ["O", 0.8113, 0.0953, 0.9656], ["Al", 0.1009, 0.0196, 0.8067], ["Al", 0.0304, 0.2953, 0.8541], ["O", 0.7766, 0.8737, 0.518], ["Al", 0.605, 0.8892, 0.9679], ["Al", 0.3109, 0.6036, 0.7123], ["Al", 0.8513, 0.1278, 0.3864], ["Al", 0.3149, 0.456, 0.4824], ["O", 0.6149, 0.5263, 0.6268], ["O", 0.6588, 0.3003, 0.5716], ["O", 0.982, 0.6419, 0.3921], ["O", 0.1165, 0.2915, 0.5408], ["Al", 0.7159, 0.8963, 0.2211], ["Al", 0.4492, 0.0682, 0.0806], ["O", 0.0092, 0.5084, 0.5661], ["Al", 0.8622, 0.9561, 0.9237], ["Al", 0.1039, 0.4186, 0.6496], ["O", 0.0039, 0.7051, 0.1492], ["Al", 0.1642, 0.2532, 0.396], ["O", 0.0518, 0.1437, 0.1036], ["O", 0.2125, 0.7852, 0.0395], ["O", 0.1426, 0.9371, 0.1774], ["O", 0.6319, 0.92, 0.3406], ["O", 0.2432, 0.4893, 0.6199], ["Si", 0.6743, 0.9491, 0.4695], ["O", 0.4399, 0.5641, 0.7969], ["O", 0.159, 0.8912, 0.7507], ["O", 0.1206, 0.4119, 0.8032], ["O", 0.276, 0.5494, 0.964], ["O", 0.8186, 0.455, 0.3893], ["Al", 0.0389, 0.2962, 0.1372], ["O", 0.1174, 0.3288, 0.0067], ["O", 0.8266, 0.8111, 0.259], ["O", 0.7602, 0.2322, 0.3353], ["O", 0.036, 0.7737, 0.9134], ["O", 0.8905, 0.2698, 0.1427], ["Al", 0.0086, 0.8163, 0.7694], ["Al", 0.257, 0.9305, 0.0746], ["O", 0.5175, 0.8072, 0.8804], ["O", 0.61, 0.361, 0.7882], ["Al", 0.8871, 0.55, 0.474], ["Al", 0.5784, 0.503, 0.7686], ["Al", 0.3798, 0.524, 0.0734], ["Si", 0.6313, 0.2527, 0.7022], ["Al", 0.8137, 0.3748, 0.0649], ["Al", 0.5018, 0.8231, 0.6305], ["Al", 0.276, 0.8488, 0.6662], ["O", 0.6444, 0.6141, 0.8627], ["O", 0.5992, 0.5684, 0.4203], ["O", 0.1067, 0.1629, 0.8642], ["O", 0.1754, 0.7035, 0.5278], ["O", 0.799, 0.6481, 0.5434], ["O", 0.4411, 0.3858, 0.5498], ["Al", 0.6467, 0.6543, 0.5532], ["O", 0.8652, 0.5179, 0.0658], ["O", 0.9383, 0.1639, 0.501], ["Al", 0.9068, 0.0842, 0.1285], ["Al", 0.6736, 0.121, 0.0614], ["O", 0.7283, 0.0798, 0.4656], ["O", 0.9842, 0.286, 0.7027], ["O", 0.1518, 0.98, 0.9604], ["O", 0.2, 0.6651, 0.7868], ["Al", 0.9548, 0.7541, 0.2898], ["Al", 0.5811, 0.4303, 0.5065], ["O", 0.5729, 0.9524, 0.5643], ["Al", 0.0612, 0.8505, 0.0487], ["Al", 0.8477, 0.7803, 0.6034], ["O", 0.3019, 0.4911, 0.1909], ["O", 0.7428, 0.1864, 0.7503], ["O", 0.3787, 0.5796, 0.4342], ["O", 0.5424, 0.1837, 0.1313], ["Si", 0.0215, 0.2017, 0.6012], ["O", 0.3017, 0.3091, 0.4107], ["Al", 0.0787, 0.9967, 0.2994], ["O", 0.4025, 0.9389, 0.6724], ["Al", 0.4042, 0.246, 0.4994], ["Al", 0.1801, 0.4525, 0.2533], ["O", 0.9933, 0.8165, 0.6098], ["Si", 0.4862, 0.6516, 0.3959], ["Si", 0.9886, 0.5727, 0.0942], ["O", 0.1545, 0.098, 0.3987], ["O", 0.9428, 0.0647, 0.2829], ["Al", 0.4694, 0.0608, 0.6037], ["O", 0.3039, 0.098, 0.0582], ["Al", 0.7867, 0.223, 0.8843], ["Al", 0.7248, 0.3765, 0.308], ["O", 0.406, 0.9174, 0.1181], ["Al", 0.0979, 0.8238, 0.5037], ["O", 0.5242, 0.1658, 0.6973], ["Al", 0.1613, 0.129, 0.0055], ["O", 0.6925, 0.2677, 0.9982], ["O", 0.3737, 0.7326, 0.6598], ["O", 0.098, 0.0922, 0.6468], ["O", 0.5922, 0.3477, 0.376], ["Al", 0.1045, 0.588, 0.4748], ["O", 0.0665, 0.5701, 0.9787], ["O", 0.8567, 0.7512, 0.7532], ["Al", 0.6436, 0.2112, 0.4387], ["O", 0.4572, 0.6597, 0.0496], ["O", 0.6928, 0.3981, 0.1625], ["O", 0.5296, 0.7441, 0.4971], ["O", 0.0497, 0.477, 0.1774], ["Al", 0.1686, 0.6846, 0.9306], ["O", 0.1778, 0.4856, 0.3995], ["O", 0.2156, 0.9152, 0.5361], ["O", 0.472, 0.7148, 0.2766], ["Al", 0.4803, 0.7799, 0.1468], ["O", 0.7387, 0.8667, 0.9032], ["O", 0.7525, 0.0387, 0.1618], ["Al", 0.5751, 0.3301, 0.089], ["O", 0.9362, 0.9405, 0.0564], ["O", 0.618, 0.8376, 0.1118], ["O", 0.1283, 0.3032, 0.2616], ["O", 0.4753, 0.4185, 0.0368], ["Al", 0.501, 0.6623, 0.9042], ["O", 0.0431, 0.8633, 0.3674], ["Al", 0.7167, 0.7415, 0.8085], ["Al", 0.2049, 0.0611, 0.5418], ["O", 0.3295, 0.1354, 0.5731], ["O", 0.8946, 0.3222, 0.9178], ["O", 0.9574, 0.9627, 0.8094], ["O", 0.5083, 0.1469, 0.4647]]}, "run_times": ["r²SCAN and HSE06 on the channel in our DFT code, 2 runs (3 to 12 atoms): 8 to 30 s each on 16 vCPUs (AMD EPYC, Intel Xeon).", "melt and quench of the film with PET-MAD, 16 runs (147 atoms): 881 to 2,013 s each on 4 vCPUs (Intel Xeon).", "relaxation of the sheet on the film with PET-MAD and D3, 16 runs (183 atoms): 422 to 798 s each on 4 vCPUs (AMD EPYC).", "r²SCAN+rVV10 relaxation of the stack in our DFT code, 16 runs (183 atoms): 65 to 716 s each on 16 vCPUs (AMD EPYC, Intel Xeon).", "melt, quench and vibrations of the glass with PET-MAD, on its energy's gradient, 6 runs (125 atoms): 4,463 to 4,611 s each on 4 vCPUs (AMD EPYC).", "r²SCAN relaxation of the glass in our DFT code, 6 runs (125 atoms): 143 to 1,448 s each on 16 vCPUs (AMD EPYC, Intel Xeon).", "levels of the glass in our DFT code, once with HSE06 and twice with dielectric-dependent PBE0, 6 runs (125 atoms): 157 to 767 s each on 16 vCPUs (AMD EPYC, Intel Xeon)."]}